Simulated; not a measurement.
{"formula": "C7H7Ag2BrO8S", "space_group": "P-1", "property": "relaxed structure and formation energy", "method": {"name": "r²SCAN+rVV10", "program": "dft", "known_error": "On molecular and organic crystals with hydrogen in our tests, none with a Hubbard U, it put 14 formation energies 0.1 eV per atom below their measured enthalpies, and made volumes 5% too small, on average. Its competing phases and elements may have used any of our builds. Put on one zero, their energies agreed within 0.13 meV per atom in nine of ten, but about one magnetic run in fifty ended in another state."}, "notes": ["The hull is built from a list of measured and predicted phases of these elements, in the same method. Most of those were relaxed by a learned potential and then loosely by DFT, which in a few left the potential's cell as it was.", "In our tests the cohesive energies of 22 transition metals missed by 0.4 eV per atom on average, and a compound carries its elements' errors in proportion.", "The formation energy leaves out zero-point energy, which matters with so much hydrogen.", "An organic compound can lie far above the hull and still keep, since its bonds change only over high barriers.", "The groups are judged by their atoms' distances, and leave out bonds to metals.", "A label such as Ag1 counts that element's sites, in the structure's order.", "Our list of phases has no other structure of this formula, so none was compared.", "r²SCAN+rVV10 puts Cu's and Ag's filled d levels too high, so such a compound's gap is typically 0.8 to 1.5 eV too narrow, and can close."], "structure": {"cell": {"a": 6.47, "b": 9.288, "c": 10.101, "alpha": 82.81, "beta": 74.65, "gamma": 87.8}, "sites": [["Ag", "2i", 0.0335, 0.356, 0.4677], ["Ag", "2i", 0.347, -0.0248, 0.8579], ["H", "2i", 0.0599, 0.5998, 0.0991], ["H", "2i", 0.1849, 0.0574, 0.3782], ["H", "2i", 0.1871, 0.0775, 0.5268], ["H", "2i", 0.2807, 0.8034, 0.6563], ["H", "2i", 0.399, 0.2468, 0.6383], ["H", "2i", 0.4949, 0.8893, 0.611], ["H", "2i", 0.4705, 0.6775, 0.7665], ["C", "2i", 0.1883, 0.5825, 0.1499], ["C", "2i", 0.2536, 0.6962, 0.2054], ["C", "2i", 0.2887, 0.4483, 0.1608], ["C", "2i", 0.3104, 0.4839, 0.6437], ["C", "2i", 0.4207, 0.6789, 0.2711], ["C", "2i", 0.4519, 0.4273, 0.2262], ["C", "2i", 0.4812, 0.459, 0.7172], ["O", "2i", 0.0416, 0.1507, 0.8768], ["O", "2i", 0.0661, 0.9188, 0.3208], ["O", "2i", 0.2294, 0.6088, 0.6312], ["O", "2i", 0.2572, 0.3744, 0.5956], ["O", "2i", 0.235, 0.1235, 0.4317], ["O", "2i", 0.3073, 0.9601, 0.091], ["O", "2i", 0.3395, 0.8988, 0.6542], ["O", "2i", 0.5175, 0.2074, 0.6803], ["S", "2i", 0.134, 0.8689, 0.1841], ["Br", "2i", 0.2013, 0.2926, 0.0845]], "relaxed_in": "r²SCAN+rVV10", "before_relaxation": {"source": "a measured one from the Crystallography Open Database", "space_group": "P-1", "cell": {"a": 6.664, "b": 9.549, "c": 9.977, "alpha": 84.26, "beta": 75.75, "gamma": 86.71}, "sites": [["Ag", "2i", 0.0265, 0.3449, 0.4732], ["Ag", "2i", 0.3207, 0.0126, 0.8676], ["H", "2i", 0.0977, 0.5951, 0.1023], ["H", "2i", 0.192, 0.0543, 0.4003], ["H", "2i", 0.2246, 0.099, 0.5195], ["H", "2i", 0.259, 0.828, 0.682], ["H", "2i", 0.4014, 0.2456, 0.6465], ["H", "2i", 0.447, 0.888, 0.614], ["H", "2i", 0.4856, 0.6683, 0.7666], ["C", "2i", 0.2056, 0.5799, 0.1466], ["C", "2i", 0.2757, 0.6892, 0.201], ["C", "2i", 0.298, 0.4469, 0.1587], ["C", "2i", 0.3007, 0.4959, 0.6453], ["C", "2i", 0.4396, 0.6682, 0.267], ["C", "2i", 0.4558, 0.422, 0.2253], ["C", "2i", 0.4711, 0.467, 0.7185], ["O", "2i", 0.001, 0.1549, 0.888], ["O", "2i", 0.0801, 0.9004, 0.325], ["O", "2i", 0.2281, 0.617, 0.6315], ["O", "2i", 0.2432, 0.3883, 0.5982], ["O", "2i", 0.247, 0.1177, 0.4321], ["O", "2i", 0.3223, 0.9494, 0.1033], ["O", "2i", 0.3262, 0.904, 0.6645], ["O", "2i", 0.4946, 0.2199, 0.6848], ["S", "2i", 0.1589, 0.86, 0.1841], ["Br", "2i", 0.1993, 0.2969, 0.0838]]}}, "values": {"formation_energy_eV_per_atom": -0.621, "energy_above_hull_meV_per_atom": 210, "cohesive_energy_eV_per_atom": 4.62, "band_gap_eV": 2.7, "gap_is_direct": true, "least_direct_gap_eV": 2.7, "density_g_per_cm3": 3.13, "volume_Å3_per_atom": 11.17, "magnetic_order": "none", "covalent_groups_of_non_metals_per_formula_unit": {"C7H3BrO6S": 1, "H2O": 2}, "dimensions_of_bonding": 2, "is_polar": false, "nearest_neighbours_Å": {"H–O": 0.97, "H–C": 1.08, "C–O": 1.26, "C–C": 1.38, "O–S": 1.45, "C–Br": 1.89, "Ag–O": 2.19}, "neighbours": {"Ag1": "3 O (1 at 2.19, 1 at 2.20 and 1 at 2.49 Å, the nearest two 164° apart) and 1 Ag at 2.82 Å [AgO₃, flat, with angles of 81, 115 and 164°]", "Ag2": "5 O at 2.27 to 2.69 Å", "H1 and H7": "1 C at 1.08 Å", "H2, H3 and H4": "1 O at 0.97 to 0.98 Å, facing 1 O at 1.76 to 1.93 Å (O–H···O 137 to 167°)", "H5 and H6": "1 O at 0.99 to 1.01 Å, facing 1 O at 1.56 to 1.69 Å (O–H···O 152 to 169°)", "C1 and C6": "1 H at 1.08 Å and 2 C at 1.38 to 1.40 Å (C–C–C 119 to 120°)", "C2": "2 C at 1.38 and 1.41 Å (121° apart) and 1 S at 1.77 Å", "C3": "2 C at 1.38 and 1.39 Å (121° apart) and 1 Br at 1.89 Å", "C4": "2 O at 1.26 and 1.28 Å (124° apart) and 1 C at 1.48 Å", "C5": "1 O at 1.33 Å and 2 C at 1.41 Å", "C7": "3 C (1 at 1.40, 1 at 1.41 and 1 at 1.48 Å)", "O1": "1 S at 1.45 Å and 1 Ag at 2.50 Å (S–O–Ag 122°)", "O2": "1 S at 1.46 Å", "O3 and O4": "1 C at 1.26 to 1.28 Å and 1 Ag at 2.19 to 2.20 Å (C–O–Ag 120 to 131°)", "O5 and O7": "2 H at 0.97 to 0.99 Å (104 to 105° apart) and 1 Ag at 2.27 to 2.49 Å", "O6": "1 S at 1.47 Å and 2 Ag at 2.29 and 2.53 Å", "O8": "1 H at 1.01 Å, 1 C at 1.33 Å and 1 Ag at 2.69 Å (C–O–Ag 119°)", "S": "3 O (1 at 1.45, 1 at 1.46 and 1 at 1.47 Å) and 1 C at 1.77 Å", "Br": "1 C at 1.89 Å"}, "lowest_mixture_of_other_formulas": [{"formula": "H2O", "space_group": "R-3", "share_of_atoms": 0.404, "formation_energy_eV_per_atom": -1.067, "structure_is_from": "the Materials Project"}, {"formula": "CO2", "space_group": "Pa-3", "share_of_atoms": 0.26, "formation_energy_eV_per_atom": -1.384, "structure_is_from": "the Materials Project"}, {"formula": "C", "share_of_atoms": 0.183}, {"formula": "AgBr", "space_group": "Fm-3m", "share_of_atoms": 0.077, "formation_energy_eV_per_atom": -0.436, "structure_is_from": "the Materials Project"}, {"formula": "AgS2", "space_group": "Pa-3", "share_of_atoms": 0.038, "formation_energy_eV_per_atom": -0.093, "structure_is_by_analogy": true}, {"formula": "Ag2S", "space_group": "P2_1/c", "share_of_atoms": 0.038, "formation_energy_eV_per_atom": -0.107, "structure_is_from": "the Materials Project"}], "energy_above_that_mixture_meV_per_atom": 210}, "measured": ["Measured at 295 K: a = 6.664 Å, b = 9.549 Å, c = 9.977 Å, α = 84.26°, β = 75.75° and γ = 86.71° (Inorganic Chemistry, 2011; COD 4327105). The relaxed volume is 5.1% smaller. In the measured cell, the relaxed fractional coordinates put the farthest atom 0.40 Å from its measured place."], "notes_on_the_results": {"notes": ["DFT reaches this structure both by itself and after a learned potential has taken the relaxation's first steps. No distortion of lower symmetry was looked for, except any that an order of spins or orbitals brings, so the crystal may be unstable against one.", "Its volume ends 5% smaller than in the measured structure from which it began. The calculation leaves out thermal and zero-point expansion.", "Through its 3 O, Ag1 shares no corner. Through its 5 O, Ag2 shares an edge with 1 Ag, and corners with 3 S. Through its 3 O, S shares corners with 3 Ag. That count leaves out C and Br.", "The strongest bonds, judged by their lengths, form layers, and the shortest contact between those is H–O at 1.69 Å. Between atoms other than H it is O–O at 2.67 Å.", "The formation energy is relative to fcc Ag, H₂ molecules, graphite, O₂ molecules, orthorhombic S₈ and solid Br₂.", "No moments survive from a start with parallel spins.", "The band gap is direct, at the zone-boundary point k = (0.5, 0, 0.5). The valence bands are as high at the zone-boundary point k = (0, 0.5, 0), to within 0.01 eV. Here k is in the reciprocal axes of the conventional cell."]}, "run_times": {"relaxation_and_ground_state": ["The learned potential PET-MAD, first guess at the structure, which DFT may not use (52 atoms): 43 s on 4 vCPUs (AMD EPYC).", "r²SCAN+rVV10 single point, 2 runs (52 atoms, 18 k-points, spin-polarised): 16 to 21 s each on 16 vCPUs (AMD EPYC).", "r²SCAN+rVV10 relaxation, 5 runs (52 atoms): from 14 s (16 k-points, 2 steps) to 48 s (18 k-points, 15 steps) on 16 vCPUs (AMD EPYC), summing to 2.3 min.", "r²SCAN+rVV10 single point with band energies, 3 runs (52 atoms, 16 k-points): from 14 s (bands at 15 k-points) to 34 s (bands at 84 k-points) on 16 vCPUs (AMD EPYC), summing to 79 s.", "Together these used 70 vCPU-minutes."]}}